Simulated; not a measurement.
{"formula": "CuCo4InSe8", "space_group": "F-43m", "property": "large polarons", "method": {"name": "r²SCAN, by Fröhlich's model and Feynman's solution of it, from the band masses, the Born charges and the vibrations at Γ", "program": "dft", "known_error": "In our tests on six simple semiconductors and halides, the electrons' coupling lay within 20% of the value that follows from measurements in five (listed by Devreese, arXiv:cond-mat/0004497) and was half of it in CuCl (whose measured phonon we took from memory), and holes, edges of d or f bands and compounds of Pb, Bi or Po weren't tested."}, "notes": ["Spin–orbit coupling is left out. Where an edge is made of the levels of In or Se, other than s levels, it can change that carrier's mass severalfold, and the other values change with the mass.", "Masses are in electron masses, at the polar phonons' energy from each band edge, and α is the Fröhlich coupling. The model leaves out short-range forces, which can trap a carrier whatever its α.", "The remaining notes are on the crystal's structure and ground state.", "r²SCAN puts Cu's and Ag's filled d levels too high, so such a compound's gap is typically 0.6 to 1.1 eV too narrow, and can close."], "caution": "Some of these results are doubtful; see the notes after them.", "structure": {"cell": {"a": 10.216}, "sites": [["Cu", "4a", 0, 0, 0], ["Co", "16e", 0.6277, 0.6277, 0.6277], ["In", "4c", 0.25, 0.25, 0.25], ["Se", "16e", 0.3935, 0.3935, 0.3935], ["Se", "16e", 0.8612, 0.8612, 0.8612]], "relaxed_in": "r²SCAN", "starting_structure": "a calculated one, made by putting other elements into a structure from the Materials Project or the Crystallography Open Database and relaxing it with the learned potential PET-OMat"}, "values": {"electron_frohlich_coupling": 0.051, "electron_polaron_binding_meV": 1.0, "electron_polaron_mass_m_e": 0.56, "hole_frohlich_coupling": 0.085, "hole_polaron_binding_meV": 1.7, "hole_polaron_mass_m_e": 2.5, "mean_longitudinal_polar_phonon_meV": 20}, "ground_state": {"method": "r²SCAN", "program": "dft", "energy_above_hull_meV_per_atom": 29, "magnetic_order": "none"}, "notes_on_the_results": {"notes": ["ε∞ is 16.92 and ε₀ is 17.6, and 1/ε∞ − 1/ε₀, as a mean over directions, is 0.00227. The longitudinal polar modes that screen most lie between 12 and 35 meV. One mean stands for them only roughly.", "Electrons, at X: the conductivity mass is 0.56, and α uses ⟨√m⟩² = 0.71. Summed over the polar modes, α is 0.05, and with a mean phonon of 20 meV the length √(ħ/2mω) is 16.3 Å. The polaron is bound by 1.0 meV, and its mass is 0.56. With the band's anisotropy, the coupling adds to the polaron's mass, to first order, as α = 0.06 would in a round band. By direction and band, the masses run from about 0.39 to 2.5 or more, so one mass stands for them only roughly.", "Holes, at Γ: the conductivity mass is 2.5, and α uses ⟨√m⟩² = 2.0, over 3 bands. Summed over the polar modes, α is 0.09, and with a mean phonon of 20 meV the length √(ħ/2mω) is 9.7 Å. The polaron is bound by 1.7 meV, and its mass is 2.5. By direction and band, the masses run from about 0.19 to 5.5 or more, so one mass stands for them only roughly.", "Each band within 0.12 eV of an edge is calculated out to 0.4 Å⁻¹ from it, and interpolated smoothly between the calculated directions. The conductivity mass is from the carriers' mean squared speed in those bands, by Boltzmann's weights. Their kT is set to two fifths of the phonons' energy, so that a parabolic band's current would be carried at that energy.", "For the coupling and the range of masses, a band is taken as a parabola in each direction, which understates α and the polaron's mass where it flattens further out. Where it doesn't reach the phonons' energy, the parabola is fitted where it comes nearest to that, and is rough. In the coupling, a split-off band counts by its Boltzmann factor at 300 K, or is left out if it's over 0.04 eV away and flat in some direction. A polaron's mass is the conductivity mass times the factor that Feynman's whole solution gives for the ellipsoid that best fits its band.", "With so narrow a calculated gap, ε∞ and a light band's mass can be far off, and the polarons' values with them."]}, "run_times": {"this_property": ["r²SCAN DFPT Γ-point phonons, permittivity and Born charges with their ground state (14 atoms, 5×5×5 k-mesh, further k-points of its own for the field's response): 3.0 min on 4 vCPUs (AMD EPYC 9R45).", "r²SCAN single point with band energies (14 atoms, 5×5×5 k-mesh, bands at 56 k-points): 27 s on 16 vCPUs (Intel Xeon).", "r²SCAN single point with band energies (14 atoms, 5×5×5 k-mesh, bands at 49 k-points): 49 s on 4 vCPUs (Intel Xeon).", "Together these used 22 vCPU-minutes."]}}